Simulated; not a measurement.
{"formula": "GdCuIn", "space_group": "P-62m", "property": "plasma frequency and Fermi velocity", "method": {"name": "r²SCAN", "program": "The DFT code and BoltzTraP2 26.3.1", "known_error": "In our tests on 28 metals, its plasma frequencies missed the measured ones by 13% in the median and were mostly too high, most of all in the magnets Fe and FeSn, at 1.7 and 2.6 times the measured."}, "notes": ["BoltzTraP2 interpolated the bands from 252 irreducible k-points. The sums over the Fermi surface are at 300 K, without spin–orbit coupling. The plasma frequency is Drude's, unscreened. All electrons are taken to have one mean free path λ, which isn't calculated. Correlations that make electrons heavier are left out.", "These are the figures of the magnetic order that is given, and can change much with that order.", "The remaining notes are on the crystal's structure and ground state.", "r²SCAN can choose the wrong magnetic order in a metal."], "structure": {"cell": {"a": 7.242, "c": 4.227}, "sites": [["Gd", "3f", 0.4136, 0, 0], ["Cu", "1a", 0, 0, 0], ["Cu", "2d", "1/3", "2/3", 0.5], ["In", "3g", 0.7511, 0, 0.5]], "relaxed_in": "r²SCAN", "starting_structure": "a calculated one from the Open Quantum Materials Database"}, "values": {"plasma_frequency_eV": 3.14, "rms_fermi_velocity_1e5_m_per_s": 4.25, "resistivity_times_mean_free_path_1e-16_ohm_m2": 22.9, "lowest_plasma_frequency_eV": 2.78, "highest_plasma_frequency_eV": 3.76, "resistivity_times_mean_free_path_along_best_axis_1e-16_ohm_m2": 15.5, "resistivity_times_mean_free_path_along_worst_axis_1e-16_ohm_m2": 30.2, "spin_polarisation_of_current_percent": -29}, "ground_state": {"method": "r²SCAN", "program": "dft", "energy_above_hull_meV_per_atom": 0, "magnetic_order": "ferromagnetic"}, "notes_on_the_results": {"notes": ["The plasma frequency is 2.78 eV in the ab plane and 3.76 along c, with a root mean square of 3.14.", "The resistivity times λ is 30.2 × 10⁻¹⁶ Ω m² in the ab plane and 15.5 along c, with a harmonic mean of 22.9.", "The mean plasma frequency is 1.87 eV for the majority spin and 2.52 eV for the minority spin, which add in squares. In these sums the two spins have 0.16 and 0.28 states per eV and atom, with root-mean-square velocities of 4.19 and 4.29 × 10⁵ m/s. With one relaxation time, the current's spin polarisation is 29%, in favour of the minority spin."]}, "run_times": {"this_property": ["r²SCAN single point with band energies, 5 runs (9 atoms, 576 k-points, spin-polarised): from 33 s (bands at 48 k-points) to 78 s (bands at 320 k-points) on 16 vCPUs (AMD EPYC), summing to 5.1 min.", "BoltzTraP2, band interpolation and Boltzmann transport, 3 runs (9 atoms, 13 bands): from 6 s (48 irreducible k-points) to 9 s (252 irreducible k-points) on 4 vCPUs (Intel Xeon), summing to 23 s.", "Together these used 83 vCPU-minutes."]}}